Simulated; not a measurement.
{"formula": "Ag2PHSe4", "space_group": "P1", "property": "band gap", "method": {"name": "HSE06, without phonons or spin–orbit coupling, but for the values that name the coupling", "program": "dft", "known_error": "In our tests on 80 compounds of Cu or Ag, HSE06 missed the measured gap by 0.35 eV on average, and was usually too narrow."}, "notes": ["Coordinates of k are in the reciprocal axes of the conventional cell."], "values": {"band_gap_eV": 1.97, "gap_type": "indirect", "valence_top_at": "zone-boundary point k = (0.5, −0.5, 0)", "conduction_bottom_at": "Γ", "least_direct_gap_eV": 2.09, "least_direct_gap_at": "zone-boundary point k = (0.5, −0.5, 0)", "band_gap_with_spin_orbit_eV": 1.95}, "structure": {"cell": {"a": 5.83, "b": 5.93, "c": 6.558, "alpha": 114.52, "beta": 112.57, "gamma": 94.49}, "sites": [["Ag", "1a", 0, 0, 0], ["Ag", "1a", 0.1785, 0.8851, 0.5822], ["P", "1a", 0.7509, 0.2772, 0.5467], ["H", "1a", 0.5306, 0.432, 0.1834], ["Se", "1a", 0.1243, 0.5841, 0.7801], ["Se", "1a", 0.4185, 0.4131, 0.3456], ["Se", "1a", 0.6431, 0.2087, 0.8088], ["Se", "1a", 0.7642, 0.9207, 0.2596]], "relaxed_in": "r²SCAN", "starting_structure": "a calculated one from the Alexandria database"}, "ground_state": {"method": "r²SCAN", "program": "dft", "energy_above_hull_meV_per_atom": 18, "band_gap_eV": 1.39, "magnetic_order": "none"}, "notes_on_the_results": {"notes": ["The gap with spin–orbit coupling is HSE06's, less the 0.02 eV that the coupling takes from the gap in r²SCAN on this structure."]}, "run_times": {"this_property": ["HSE06 single point with band energies (8 atoms, 100 k-points, bands at 6 k-points): 82 s on 16 vCPUs (Intel Xeon).", "r²SCAN+SOC single point with band energies (8 atoms, 4×4×4 k-mesh, with a search for the band edges over many further k-points): 67 s on 16 vCPUs (Intel Xeon).", "Together these used 40 vCPU-minutes.", "Of these, the runs added for a study of the band edges with spin–orbit coupling (methods run: r²SCAN+SOC) used 18 vCPU-minutes.", "A calculation may also rest on runs that weren't added for it."]}}